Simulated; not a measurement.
{"formula": "Rb2MoBr6", "space_group": "Fm-3m", "property": "orbital make-up of the electronic states", "method": {"name": "r²SCAN+U+rVV10 (U = 2.7 eV on Mo), with Löwdin's projections of the states", "program": "our DFT code", "known_error": "In our tests on eleven compounds of Cr to Ni, VASP's U, which acts on other orbitals than our DFT code's, gave the d states 1 to 9 points more of the valence edge, in one made the lowest empty state another band's, and moved the d states' centre up by up to 0.4 eV and the anion's p down by up to 0.6 in the five where those were compared, while another choice of orbitals often changes a share by 10 to 60% of itself."}, "notes": ["Our DFT code projects the states on free atoms' orbitals, made orthogonal by Löwdin's method, and our own script averages over energy, so counts and shares are approximate.", "A shell's centre is the mean energy of the middle 80% of its filled states, over all its element's atoms, and its marks are the means around their 10% and 90% points. Its count includes its share of the bonds, so a formally empty shell has one too.", "Energies are from the valence-band top, and states are counted down to −17 eV. A shell may have gaps between its marks, so its centre is a mean and needn't be a level. Weight in a distant band can pull a mark far out, and the centre too.", "The U lowers the filled states of the shell that it acts on and raises the empty ones, so these figures depend on its size.", "The shares of the highest filled and the lowest empty state are means over any states that are degenerate with them. Those within 0.3 eV can differ, since a flatter band nearby can outweigh that state.", "The rest of the states lies in shells that aren't named, such as most elements' outer s, or in no orbital, as between the atoms. Most metals' empty p shells aren't projected on, so their neighbours' counts and shares take in part of that weight.", "These states are calculated without spin–orbit coupling, which would split Br 4p and Rb 4p.", "The remaining notes are on the crystal's structure and ground state.", "r²SCAN+U+rVV10 can choose the wrong magnetic order, or give one to a crystal that really has none."], "caution": "The crystal's structure or ground state is in some doubt; see the notes after the results.", "structure": {"cell": {"a": 10.456}, "sites": [["Rb", "8c", 0.25, 0.25, 0.25], ["Mo", "4a", 0, 0, 0], ["Br", "24e", 0.2443, 0, 0]], "relaxed_in": "r²SCAN+U+rVV10 (U = 2.7 eV on Mo)", "starting_structure": "a calculated one from the Materials Project"}, "values": {"filled_shells": {"Rb 4p": {"electrons_per_atom": 6.0, "centre_eV": -9.48, "lower_mark_eV": -9.5, "upper_mark_eV": -9.4}, "Mo 4d": {"electrons_per_atom": 4.5, "centre_eV": -3.06, "lower_mark_eV": null, "upper_mark_eV": -0.6}, "Br 4p": {"electrons_per_atom": 5.4, "centre_eV": -1.68, "lower_mark_eV": -3.4, "upper_mark_eV": -0.5}}, "shares_within_0.3_eV_of_the_valence_band_top_percent": {"Br 4p": 84, "Mo 4d": 15, "the rest": 1}, "shares_within_0.3_eV_of_the_conduction_band_bottom_percent": {"Mo 4d": 67, "Br 4p": 30, "the rest": 3}, "shares_of_the_highest_filled_state_percent": {"Br 4p": 68, "Mo 4d": 31, "the rest": 1}, "shares_of_the_lowest_empty_state_percent": {"Mo 4d": 73, "Br 4p": 25, "the rest": 2}, "other_spins_edge_below_the_valence_band_top_eV": 0.1, "other_spins_edge_above_the_conduction_band_bottom_eV": 1.4, "top_and_bottom_have_opposite_spins": false}, "ground_state": {"method": "r²SCAN+U+rVV10", "program": "our DFT code", "energy_above_hull_meV_per_atom": 3, "magnetic_order": "ferromagnetic", "kind_of_order_is_decided_in_this_method": false}, "notes_on_the_results": {"notes": ["Part of Mo 4d lies far down, among the s bands, which pull its lower mark down to −6.4 eV, so that isn't given as a value.", "The highest energy at which Rb 4p holds most of the states is −9.41 eV, and the next band begins 5.05 eV above that.", "The remaining notes are on the crystal's structure and ground state.", "The magnetic order is undecided, since the lowest states are too close to rank with confidence. The spins lie 7.4 Å or more apart and hardly couple, so they would be paramagnetic at all but the lowest temperatures.", "The gap depends on the order: in r²SCAN+U+rVV10 and on the same k-points, another state, with opposed spins and no net moment, has a gap that is 0.25 eV wider.", "The electrons with a U may settle in several states, and this is the lowest that a search found in this cell.", "The gap in r²SCAN+U+rVV10 may be too narrow, but a U on Mo or W can also open a gap in a crystal that is really a metal."]}, "run_times": {"this_property": ["Our DFT code, r²SCAN+U+rVV10 single point with density of states (9 atoms, 5×5×5 k-mesh, 9×9×9 k-mesh for the density of states, spin-polarised): 43 s on 16 vCPUs (Intel Xeon)."]}}